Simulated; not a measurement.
{"what": "Decomposition of PtO2 in the gas", "formula": "PtO2", "about": "The first step by which one uncharged molecule falls into two, in the gas, which competes with atomic layer deposition. Routes of several steps, chains of radicals, reactions between molecules and those on surfaces weren't searched, and any of them can be far faster. The molecule is a precursor, a co-reactant or a possible by-product of a cycle that deposits a conductor, and may never have been made. Formulas show which atoms are joined, and no multiple bonds.", "method": {"program": "The DFT code, in Gaussian basis sets, with all electrons and scalar relativity (X2C), but for the values that are marked as in plane waves.", "search": "The learned potential OrbMol-v2 searched each species' shapes, conformers and spins. It also ranked the breaking of every bond outside a ring, and the usual eliminations, in which an atom or group moves through a ring of up to six to another that then leaves. It sought the saddles of up to six with low products. DFT followed the loss of each ligand from a metal, and what the potential found likeliest of the rest. Retro-ene steps, those that break two bonds of a ring, and most within one alkyl group weren't searched.", "structures": "The lowest few forms of each low spin, and the saddles, were relaxed in PBE0-D3(BJ), which also gave the harmonic vibrations. That used x2c-TZVPPall on C and H, and the energies' basis on other atoms.", "energies": "Single points on those structures, each with a search for lower electronic states, in x2c-TZVPPall (quadruple zeta from K on) with added diffuse functions, and with no counterpoise correction. Open shells are unrestricted, and so is a singlet where that lowers it. Each species has the spin that is lowest in ωB97M-V, which is the main method, and a saddle has the molecule's. ωB97M(2) is a double hybrid, which can fail badly for a partly filled d shell.", "CCSD(T)": "On restricted Hartree–Fock orbitals, in x2c-TZVPPall, plus MP2's change on going to x2c-QZVPPall with added diffuse functions. Hf to Hg instead have cc-pwCVTZ-PP and cc-pwCVQZ-PP, with core potentials. The valence is correlated, with any shells just under it. It isn't extrapolated to a complete basis.", "plane_waves": "Four functionals that are used on metals' surfaces are shown for comparison, and enter no rate. They are PAW single points on the same structures and spins, with 10 Å or more between periodic images, and cutoffs centred on 510 or 570 eV. RPBE has no dispersion, and optB88-vdW is close kin to rev-vdW-DF2, so their agreement shows little.", "thermal_terms": "An ideal gas of rigid rotors with unscaled harmonic vibrations, in one conformer. The entropy of modes under about 100 cm⁻¹ is damped by Grimme's formula. All the methods share these terms, and the spin–orbit shift.", "charges_and_bond_orders": "Intrinsic charges come from the DFT code's own form of intrinsic atomic orbitals, and bond orders are Wiberg–Mayer indices in similar orbitals.", "rates": "A channel with a saddle has transition-state theory's rate, with no tunnelling. One without is a rough ceiling, as no path was calculated: the equilibrium constant, times the rate at which its products would rejoin at every collision of hard spheres 5 Å across. That ceiling and kT/h cap every channel. A barrier to rejoining, a change of spin or the need to line up can make the real rate lower by powers of ten. Each is then slowed to 100 Pa of N2 by Lindemann and Hinshelwood's formula, with strong collisions and harmonic states. They're forward rates alone, and an error of 10 kJ/mol changes one 8-fold at 300 °C. The shared entropies' error can be tenfold too, and isn't in the spread."}, "check_against_measurements": "A check on 9 measured activation energies (of β-hydride elimination from alkyls of B, Al and Ga, and of the decay of SiH4, Si2H6 and GeH4) missed its marks, as only 5 gave a saddle in PBE0. With ωB97M-V added for such saddles, 9 of the same cases give one, and ωB97M-V is off by a mean of 10 kJ/mol (6.3%), and most on Si2H6, whose saddle lies under its products. Its changes between like molecules are 83% off, and too few are clear for a verdict. On 30 measured transition metals' bond enthalpies (nearly all to F, Cl or methyl, and none of them to Zr or Hf), ωB97M-V is off by a mean of 18 kJ/mol (4.8%), and passes the marks that were set beforehand. Those had too few cases like this molecule's fastest channel to check it. Against 5 measured rates of silanes' and aluminium alkyls' eliminations at high pressure, the rates were off by a mean factor of 18.1 in ωB97M-V, 19.8 in PBE0-D3(BJ) and 86.0 in r²SCAN-D4. As free-energy barriers, in ωB97M-V, 8 differences between them of over 0.2 eV (0.68 on average) were 29% off, and 100% had the right sign. So ωB97M-V missed our pass mark (tenfold, with differences under 50% off and 85% right in sign). No transition metal's rate was checked, nor the slowing at low pressure.", "searched": {"starts_of_the_molecule": 26, "channels_ranked_by_the_learned_potential": 2, "saddles_sought": 1, "saddles_that_it_found": 1}, "doubts": ["Pt has a degenerate ground state, whose spin–orbit lowering (about 50 kJ/mol to first order) is treated only roughly, and may be off by half or more. Every method shares that error.", "Some of these results are doubtful; see the notes after them."], "channels": [{"reaction": "PtO2 → Pt + O2", "how": "O and O join and leave the same Pt", "products_less_the_molecule": {"enthalpy_at_298_K_kJ_per_mol": {"ωB97M-V": 229.8, "PBE0-D3(BJ)": 257.9, "r²SCAN-D4": 357.8, "ωB97M(2)": 360.1, "CCSD(T)": 363.2}, "agreement": "They agree on its sign, and span 133 kJ/mol, or 58% of ωB97M-V's.", "the_same_in_plane_waves": {"rev-vdW-DF2": 394.0, "r²SCAN+rVV10": 354.4, "optB88-vdW": 388.5, "RPBE": 340.5}, "spin–orbit_shift_within_those_kJ_per_mol (only degenerate radicals' and atoms' first-order lowering)": -49.7, "PBE0-D3(BJ)_entropy_at_298_K_and_1_bar_J_per_mol_K": 133}, "saddle": {"notes": "It's the lowest of 16 tries with the learned potential, refined in PBE0-D3(BJ). It was followed downhill to both sides in PBE0-D3(BJ).", "over_the_molecule": {"enthalpy_at_298_K_kJ_per_mol": {"ωB97M-V": 335.7, "PBE0-D3(BJ)": 357.9, "r²SCAN-D4": 392.9, "ωB97M(2)": 443.3, "CCSD(T)": 401.8}, "agreement": "They agree on its sign, and span 108 kJ/mol, or 32% of ωB97M-V's.", "the_same_in_plane_waves": {"rev-vdW-DF2": 398.7, "r²SCAN+rVV10": 389.1, "optB88-vdW": 391.3, "RPBE": 382.2}, "spin–orbit_shift_within_those_kJ_per_mol (self-consistent two-component PBE0's)": -5.0, "PBE0-D3(BJ)_entropy_at_298_K_and_1_bar_J_per_mol_K": 12}, "in_PBE0-D3(BJ)": {"imaginary_wavenumber_cm⁻¹": 576, "breaking": [{"bond": "Pt–O", "length_Å": 1.875, "PBE0_order": 0.95}, {"bond": "Pt–O", "length_Å": 1.875, "PBE0_order": 0.95}], "forming": [{"bond": "O–O", "length_Å": 1.884, "PBE0_order": 0.5}], "atoms_Å": "Pt 0.000 0.000 0.000; O -1.244 1.403 -0.003; O -1.638 -0.213 -0.887"}}, "forward_rate_at_300_°C": {"log10_per_s_in_100_Pa_of_N2": {"ωB97M-V": -20.1, "PBE0-D3(BJ)": -22.0, "r²SCAN-D4": -25.1, "ωB97M(2)": -29.6, "CCSD(T)": -25.9}, "in_ωB97M-V": {"at_high_pressure": {"log10_per_s": -16.9, "Arrhenius_energy_kJ_per_mol": 340, "log10_of_the_prefactor_per_s": 14.1}, "log10_of_the_share_of_10_Pa_of_this_reactant_that_this_step_alone_would_split_at_equilibrium": -4.9}}}, {"reaction": "PtO2 → PtO + O", "how": "a ligand leaves the metal", "products_less_the_molecule": {"enthalpy_at_298_K_kJ_per_mol": {"ωB97M-V": 416.7, "PBE0-D3(BJ)": 428.9, "r²SCAN-D4": 482.0, "ωB97M(2)": 508.3, "CCSD(T)": 487.6}, "agreement": "They agree on its sign, and span 92 kJ/mol, or 22% of ωB97M-V's.", "the_same_in_plane_waves": {"rev-vdW-DF2": 535.9, "r²SCAN+rVV10": 480.5, "optB88-vdW": 522.3, "RPBE": 488.0}, "spin–orbit_shift_within_those_kJ_per_mol (self-consistent two-component PBE0's)": -0.3, "PBE0-D3(BJ)_entropy_at_298_K_and_1_bar_J_per_mol_K": 138}, "ceiling_on_the_forward_rate_at_300_°C": {"log10_per_s_in_100_Pa_of_N2": {"ωB97M-V": -26.7, "PBE0-D3(BJ)": -27.8, "r²SCAN-D4": -32.5, "ωB97M(2)": -34.8, "CCSD(T)": -33.0}, "in_ωB97M-V": {"at_high_pressure": {"log10_per_s": -20.6, "Arrhenius_energy_kJ_per_mol": 418, "log10_of_the_prefactor_per_s": 17.5}, "log10_of_the_share_of_10_Pa_of_this_reactant_that_this_step_alone_would_split_at_equilibrium": -13.3}}}], "these_channels_together": {"conditions": "10 Pa of the vapour in 100 Pa of N2. In ωB97M-V at 300 °C the fastest is PtO2 → Pt + O2, which has the rate of its saddle. It's for single molecules, with no oligomer counted.", "fastest_of_them_at_300_°C": "the same in every method", "log10_of_the_forward_rate_per_s": {"100 °C": {"ωB97M-V": -36.3, "PBE0-D3(BJ)": -39.3, "r²SCAN-D4": -44.2, "ωB97M(2)": -51.0, "CCSD(T)": -45.4}, "200 °C": {"ωB97M-V": -26.5, "PBE0-D3(BJ)": -28.8, "r²SCAN-D4": -32.6, "ωB97M(2)": -38.0, "CCSD(T)": -33.6}, "300 °C": {"ωB97M-V": -20.1, "PBE0-D3(BJ)": -22.0, "r²SCAN-D4": -25.1, "ωB97M(2)": -29.6, "CCSD(T)": -25.9}, "400 °C": {"ωB97M-V": -15.6, "PBE0-D3(BJ)": -17.3, "r²SCAN-D4": -19.9, "ωB97M(2)": -23.7, "CCSD(T)": -20.6}}, "spread_across_methods_in_powers_of_ten": {"100 °C": 14.7, "200 °C": 11.5, "300 °C": 9.5, "400 °C": 8.0}, "°C_at_which_the_forward_rate_reaches_0.01_per_s": {"ωB97M-V": "over 800", "PBE0-D3(BJ)": "over 800", "r²SCAN-D4": "over 800", "ωB97M(2)": "over 800", "CCSD(T)": "over 800"}, "°C_at_which_PtO2 → Pt + O2_alone_would_split_1%_of_10_Pa_of_its_reactant_at_equilibrium": {"ωB97M-V": 525, "PBE0-D3(BJ)": 620, "r²SCAN-D4": "over 800", "ωB97M(2)": "over 800", "CCSD(T)": "over 800"}}, "species": [{"species": "PtO2", "spin_in_ωB97M-V": "singlet", "spins_relaxed_in_DFT": ["singlet", "triplet", "quintet"], "in_PBE0-D3(BJ)": {"ligands": [{"ligand": "O", "count": 2, "distances_Å": {"Pt–O": [1.678]}, "summed_bond_order": 1.46, "intrinsic_charge_e": -0.52}], "centre's_charge_e": {"intrinsic": 1.05, "Bader": 1.21}, "dipole_moment_D": 0.0, "highest_filled_level_eV": -8.91, "orbital_gap_eV": 4.02, "zero_point_energy_kJ_per_mol": 14.2, "entropy_at_298_K_J_per_mol_K": 262, "atoms_Å": "Pt 0.000 0.000 0.000; O 0.249 1.497 0.716; O -0.249 -1.497 -0.716"}}, {"species": "PtO", "spin_in_ωB97M-V": "triplet", "spins_relaxed_in_DFT": ["singlet", "triplet", "quintet"], "other_low_spins'_electronic_energies_over_it_kJ_per_mol": {"broken-symmetry singlet": {"ωB97M-V": 35.5, "PBE0-D3(BJ)": 32.3, "r²SCAN-D4": 30.4, "ωB97M(2)": 30.5}}, "in_PBE0-D3(BJ)": {"ligands": [{"ligand": "O", "count": 1, "distances_Å": {"Pt–O": [1.71]}, "summed_bond_order": 1.88, "intrinsic_charge_e": -0.38}], "centre's_charge_e": {"intrinsic": 0.38, "Bader": 0.45}, "atoms_Å": "Pt 0.000 0.000 0.000; O -0.199 -1.554 -0.685"}}, {"species": "O", "spin_in_ωB97M-V": "triplet", "other_low_spins'_electronic_energies_over_it_kJ_per_mol": {"broken-symmetry singlet": {"ωB97M-V": 85.8, "PBE0-D3(BJ)": 72.3, "r²SCAN-D4": 61.5, "ωB97M(2)": 87.5}}}, {"species": "Pt", "spin_in_ωB97M-V": "triplet", "spins_relaxed_in_DFT": ["singlet", "triplet"], "other_low_spins'_electronic_energies_over_it_kJ_per_mol": {"broken-symmetry singlet": {"ωB97M-V": 9.6, "PBE0-D3(BJ)": 20.0, "r²SCAN-D4": 14.2, "ωB97M(2)": 17.5}}}, {"species": "O2", "spin_in_ωB97M-V": "triplet", "in_PBE0-D3(BJ)": {"bond_lengths_Å": {"O–O": [1.19]}, "atoms_Å": "O 0.000 0.000 0.000; O -1.180 0.009 -0.171"}}], "relaxed_again_in_plane_waves": {"method": "From the same search, relaxed in rev-vdW-DF2 with the spin held, and with vibrations by finite differences. Its entropy is harmonic, at 1 bar, with softer modes raised to 50 cm⁻¹.", "species": [{"species": "PtO2", "in_rev-vdW-DF2": {"spin": "singlet", "entropy_at_298_K_J_per_mol_K": 262, "wavenumbers_cm⁻¹_(imaginary_as_negative)": "136 137 966 995"}}]}, "notes_on_the_results": {"doubts": ["ωB97M-V's energy of PtO2 → Pt + O2 is 133 kJ/mol below CCSD(T)'s 414 (both electronic), so the main value is unsure.", "ωB97M-V's barrier of PtO2 → Pt + O2 is 66 kJ/mol below CCSD(T)'s 415 (both electronic), so the main value is unsure.", "The barrier of PtO2 → Pt + O2 by ωB97M(2) lies 50 kJ/mol outside the other functionals' 349 to 407 (all electronic). Either side may be wrong.", "In ωB97M-V, the saddle of PtO2 → Pt + O2 is a mixture of spins (⟨S²⟩ is 0.69, against 0.00 for a pure singlet), and its energy isn't corrected for that.", "ωB97M-V's energy of PtO2 → PtO + O is 71 kJ/mol below CCSD(T)'s 493 (both electronic), so the main value is unsure.", "CCSD(T) is unsure for PtO, whose T1 diagnostic is 0.042.", "The DFT code warned of PtO in CCSD(T) (reference not lowest), so that method's value is less sure.", "In ωB97M-V the broken-symmetry singlet of Pt is only 10 kJ/mol higher, which is too little to be sure of its spin.", "The DFT code warned of O2 in CCSD(T) (reference not lowest), so that method's value is less sure."]}, "run_times": ["search over shapes, conformers and spins, with the learned potential OrbMol-v2, 3 runs (2 to 3 atoms): 13 to 21 s each on 4 vCPUs (AMD EPYC, Intel Xeon).", "rev-vdW-DF2 relaxations and vibrations in plane waves, in the DFT code (3 atoms): 1,248 s on 8 vCPUs (AMD EPYC).", "single points in four functionals in plane waves, in the DFT code, 9 runs (1 to 3 atoms): 53 to 622 s each on 8 vCPUs (AMD EPYC, Intel Xeon).", "PBE0-D3(BJ) relaxations and vibrations, in the DFT code, 5 runs (1 to 3 atoms): 7 to 1,314 s each on 4 vCPUs (AMD EPYC, Intel Xeon).", "single points in four functionals, with PBE0's charges and bond orders, in the DFT code, 9 runs (1 to 3 atoms): 4 to 572 s each on 4 vCPUs (AMD EPYC, Intel Xeon).", "survey of the ways to fall apart, with the learned potential OrbMol-v2 (3 atoms): 28 s on 4 vCPUs (Intel Xeon).", "PBE0 single points without and with spin–orbit coupling, in the DFT code, 6 runs (1 to 3 atoms): 4 to 138 s each on 4 vCPUs (AMD EPYC, Intel Xeon).", "CCSD(T) in a triple-zeta basis, and MP2 in a quadruple-zeta one, in the DFT code, 2 runs (3 atoms): 36 to 83 s each on 8 vCPUs (Intel Xeon).", "CCSD(T) in a triple-zeta basis, and MP2 in a quadruple-zeta one, in the DFT code, 6 runs (1 to 2 atoms): 3 to 181 s each on 4 vCPUs (AMD EPYC, Intel Xeon).", "search for a saddle point, with the learned potential OrbMol-v2 (3 atoms): 36 s on 4 vCPUs (Intel Xeon).", "PBE0-D3(BJ) saddle search and vibrations, in the DFT code (3 atoms): 1,454 s on 4 vCPUs (Intel Xeon)."]}